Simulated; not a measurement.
{"formula": "Tl4SiS4", "space_group": "Cc", "property": "point defect", "of": {"defect": "Se on S's site", "site": ["S", "4a", 0.3523, 0.3484, 0.6271]}, "method": {"name": "r²SCAN+rVV10 supercell at one k-point, searched from several starting structures in PBEsol, corrected for its size, and set against HSE06's band edges", "program": "VASP 6.6.1, with our DFT code for the band edges and the permittivity, and pydefect 0.10.1 for the correction"}, "notes": ["Charges from +2 to −2 were calculated, in a supercell of 54 atoms whose images lie 11.2 Å apart. There, at one mean-value k-point, away from Γ, VASP relaxed 17 defect structures with PBEsol, and then, with r²SCAN+rVV10, the best at each charge that the defect held. A relaxation stops, often at its first step in the second functional, once it is predicted to gain under 4 meV more in the first or 8 meV in the second, and that gain is counted. One that runs out of steps may have up to 50 meV left. The size correction (after Kumagai and Oba) uses a static permittivity of 20 to 35 by axis. Of three sites it is on the one that is lowest at a charge of 0, by 0.03 and 0.05 eV in PBEsol. Its other charges were started only there, and on another site its levels may differ. Of the four sites that S has, only three were calculated.", "The remaining notes are on the crystal's structure and ground state.", "The gap in r²SCAN+rVV10 is typically 20 to 30% too narrow, by our tests.", "With spin–orbit coupling a gap in r²SCAN+rVV10 is usually too narrow, so it needn't be nearer the real one than the gap without."], "caution": "Some of these results are doubtful; see the notes after them.", "values": {"host_band_gap_eV": 2.44, "stable_charges": [2, 0], "further_charges_may_be_stable": true, "transition_levels": [{"charges": "+2/0", "above_valence_band_eV": 0.01, "below_conduction_band_eV": 2.44}], "formation_energy_with_fermi_level_at_valence_band_top_eV": {"+2": -0.03, "0": -0.01}, "formation_energy_with_fermi_level_in_mid_gap_eV": -0.01, "growth_for_these_energies": {"favours_the_defect": "most", "chemical_potentials_from_elements_at_0_K_eV": {"Se": -0.27, "S": -0.49}, "in_equilibrium_with": ["solid Tl₂SiS₃ from the Materials Project", "solid Tl₂Se (structure by analogy)"]}}, "structure": {"cell": {"a": 12.526, "b": 11.184, "c": 7.513, "beta": 112.79}, "sites": [["Tl", "4a", 0, -0.0022, 0], ["Tl", "4a", 0.0902, 0.2909, 0.4738], ["Tl", "4a", 0.1625, 0.374, 0.9953], ["Tl", "4a", 0.2967, 0.1133, 0.9042], ["Si", "4a", 0.3731, 0.2102, 0.4487], ["S", "4a", 0.2066, 0.1475, 0.2644], ["S", "4a", 0.3523, 0.3484, 0.6271], ["S", "4a", 0.456, 0.2779, 0.2709], ["S", "4a", 0.4693, 0.0641, 0.6211]], "relaxed_in": "r²SCAN+rVV10", "starting_structure": "a calculated one from the Materials Project"}, "ground_state": {"method": "r²SCAN+rVV10", "program": "our DFT code", "energy_above_hull_meV_per_atom": 0, "magnetic_order": "none"}, "notes_on_the_results": {"notes": ["Aligned by the mean electrostatic potential, HSE06's valence-band top lies 0.21 eV below r²SCAN+rVV10's, and its conduction-band bottom 0.12 eV above r²SCAN+rVV10's, whose gap is 2.11 eV with the supercell's settings. These values leave out spin–orbit coupling, which narrows the ground state's gap by 0.27 eV. Unless it is said below, a deep level stays put while those edges move, so its depth changes by that edge's shift.", "The level (+2/0) is where those two charges cross, but the charge +1 may be stable between them, since its electron might trap itself in so polar a crystal, and no distortion that would trap it was calculated. The charge of 0 may not be stable at all, since the state at a charge of +1 may lie lower.", "At a charge of 0, it has 1 Si at 2.29 Å, where S had 1 Si at 2.13 Å. At a charge of +2, it has 1 Si at 2.36 Å and 1 S at 2.39 Å, where S had 1 Si at 2.13 Å, and lies 0.3 Å off the site, and one S atom has moved 0.8 Å towards the defect's site.", "These further numbers aren't settled. With a calculated band mass of 0.65 free-electron masses, a hydrogen-like model would bind the electron at a charge of +1 by roughly 0.052 eV.", "With the Fermi level less than 0.01 eV above the valence-band top its energy is below zero, so it would form until it had pushed the Fermi level back. When neutral it costs about nothing, so it mixes freely with the host.", "The level (+2/0) lies inside r²SCAN's own valence band, and would leave the gap if it moved with that edge to HSE06's. The level (+2/0) lies so near the valence-band top that the charge +2 may not be stable. An electron that might trap itself beside it wasn't sought. Only the nearest neighbours are listed, so longer bonds may be left out. In such a compound of Tl, HSE06's gap may be too wide as well as too narrow, and the levels' depths err with it. The edges' error also passes into the formation energies of charged states, and of those with a shallow or localised carrier."], "on_the_method": {"known_error": "This sort of defect wasn't checked systematically, but donors' levels deeper than 0.1 eV were 0.4 eV from measured ones on average, and anion vacancies' 0.6 eV; formation energies were 0.5 eV off for Schottky and Frenkel pairs, nearly all in halides, and a like calculation of neutral oxygen vacancies was 0.8 eV off."}}, "run_times": {"this_property": ["Our DFT code, r²SCAN single point (18 atoms, 24 k-points): 22 s on 4 vCPUs (AMD EPYC).", "Our DFT code, r²SCAN single point (18 atoms, 80 k-points): 15 s on 16 vCPUs (AMD EPYC).", "Our DFT code, r²SCAN single point with band energies, 3 runs (18 atoms, 24 k-points): from 13 s (bands at 27 k-points) to 25 s (bands at 68 k-points) on 16 vCPUs (AMD EPYC), summing to 58 s.", "Our DFT code, HSE06 single point with band energies (18 atoms, 3×3×3 k-mesh, bands at 3 k-points): 2.0 min on 16 vCPUs (AMD EPYC).", "Our DFT code, r²SCAN single point with band energies (18 atoms, 36 k-points, bands at 4 k-points): 28 s on 4 vCPUs (Intel Xeon).", "Our DFT code, r²SCAN DFPT Γ-point phonons, permittivity and Born charges with their ground state (18 atoms, 36 k-points, further k-points of its own for the field's response): 93 s on 16 vCPUs (Intel Xeon).", "Our DFT code, r²SCAN DFPT Γ-point phonons with their ground state (18 atoms, 120 k-points): 92 s on 16 vCPUs (AMD EPYC).", "pydefect, finite-size charge corrections, 15 runs: 2 to 3 s each on 4 vCPUs, summing to 32 s.", "Its runs, timed or not, include those on the perfect crystal, and any on an element, but not those behind its hull of competing phases."]}}